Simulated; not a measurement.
{"formula": "Cs2TeCl6", "space_group": "Fm-3m", "property": "band gap under pressure", "method": {"name": "r²SCAN+rVV10, from cells of slightly less and more volume with the shape and atoms relaxed, at 0 K", "program": "dft", "known_error": "In our tests of r²SCAN on nine mostly stiff crystals without moments, the gap's dE/d ln V was on average 1.0 eV from the measured one and its dE/dP 7 meV per GPa, though a soft crystal's error per GPa can be many times that."}, "notes": ["The slopes leave out spin–orbit coupling, which can change them.", "The remaining notes are on the crystal's structure and ground state.", "The gap of a halide in r²SCAN+rVV10 is typically 25 to 35% too narrow, by our tests.", "With spin–orbit coupling a gap in r²SCAN+rVV10 is usually too narrow, so it needn't be nearer the real one than the gap without."], "structure": {"cell": {"a": 10.37}, "sites": [["Cs", "8c", 0.25, 0.25, 0.25], ["Te", "4a", 0, 0, 0], ["Cl", "24e", 0.2462, 0, 0]], "relaxed_in": "r²SCAN+rVV10", "starting_structure": "a measured one from the Crystallography Open Database"}, "values": {"gap_slope_with_pressure_meV_per_GPa": -121, "gap_slope_with_log_volume_eV": 1.9, "least_direct_gap_slope_with_log_volume_eV": 1.16, "hydrostatic_bulk_modulus_GPa": 15.8}, "ground_state": {"method": "r²SCAN+rVV10", "program": "dft", "energy_above_hull_meV_per_atom": 0, "band_gap_eV": 2.76, "band_gap_with_spin_orbit_eV": 2.64, "magnetic_order": "none"}, "notes_on_the_results": {"notes": ["With 2% less and more volume (steps of 0.02 in ln V), and the shape and atoms relaxed, the pressure changes by +0.33 and −0.30 GPa, which is a bulk modulus of 15.8 GPa.", "The r²SCAN+rVV10 gap changes by −39 meV when squeezed and by +37 meV when stretched, so dE/d ln V is 1.90 eV and dE/dP is −120.8 meV per GPa.", "The least direct gap changes by −24 meV when squeezed and by +23 meV when stretched, so its dE/d ln V is 1.16 eV and its dE/dP is −73.3 meV per GPa."]}, "run_times": {"this_property": ["r²SCAN+rVV10 relaxation in a fixed cell, 3 runs (9 atoms, 5×5×5 k-mesh): from 10 s (1 step) to 14 s (3 steps) on 4 vCPUs (AMD EPYC), summing to 34 s.", "r²SCAN+rVV10 single point with band energies, 3 runs (9 atoms, bands at 10 k-points): from 7 s (3×3×3 k-mesh) to 9 s (4×4×4 k-mesh) on 4 vCPUs (AMD EPYC), summing to 24 s.", "Together these used 3.9 vCPU-minutes."]}}